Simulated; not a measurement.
{"guest": "Hf", "face": "tetragonal MoSi₂(110)", "about": "Hf in place of Mo, from the face inwards. That bears on whether it gathers at the face of a growing film of MoSi2, or is buried in it. The face was cut from the crystal with a = 3.22, c = 7.87 Å, with Mo and Si outermost.", "method": "Plane-wave PAW DFT in VASP 6.6.1, with its usual datasets at 450 eV. rev-vdW-DF2 made the structures, from the proposals of the learned potential PET-MAD. RPBE, BEEF-vdW and r²SCAN+rVV10 are single points on those, with all lengths scaled to each one's own lattice. The face is an ideal one, in a small cell with no other defect, and energies are electronic unless they say otherwise. The slab is Mo18Si36, 11.4 Å thick with its lowest 18 atoms held, in a cell of 0.54 nm² by 24.9 Å. Its k-mesh is 3×3 for structures and 5×5 for energies, which are extrapolated from a Gaussian smearing of 0.2 eV, and have a dipole correction. The slab's runs have no spin, and each state was tested for a magnet from one start in rev-vdW-DF2. Against rev-vdW-DF2's, lengths are +0.5% in RPBE, +0.0% in BEEF-vdW, -0.5% in r²SCAN+rVV10. The guest is counted from solid Hf, and the atom that it replaces from solid Mo, which needn't be in equilibrium with this compound.", "search": "One Mo atom was replaced in each of 3 of its planes. At each site, PET-MAD relaxed 32 starts up to 1.5 Å off the site, and DFT the lowest one or two that stayed within 2.4 Å of it and left the other atoms on theirs. Any structure in which whole planes of the film had slid was set aside, even if lower, since these values are for the unfaulted film. The guest may be lower between the atoms, on top of the face, or where a neighbour has filled the site, none of which is sought here, and nor is any barrier.", "known_errors": ["Our check against measurements, mostly quoted ones, had only lone atoms in pure metals, with no halogen and only two on a lattice site. It added the interstitials' zero-point energies. For the deepest H's energy against the enthalpy of solution in the bulk, in 14 cases (H), rev-vdW-DF2 was off by a mean 0.11 eV (24% of their mean size), and by 21% in the changes between them, which met our mark. The first figure is 42% in RPBE, 52% in BEEF-vdW and 23% in r²SCAN+rVV10. For the face's state against the deepest, beside the enthalpy of segregation, in 15 cases (C, S, Si and H), rev-vdW-DF2 was off by a mean 0.29 eV (23% of their mean size), and by 56% in the changes between them, which missed our mark. The first figure is 25% in RPBE, 25% in BEEF-vdW and 30% in r²SCAN+rVV10. Those on a lattice site were off by 0.70 eV (50%) and 0.75 eV (79%), against measurements that we had marked beforehand as weak.", "In random samples, the differences between a case's states and tops moved by a mean 0.01 eV (1% of their mean size) and at most 0.10 eV, in 174 cases, with two more k-points each way in rev-vdW-DF2. Lone atoms' formation energies then moved by a mean 0.01 eV (1% of their mean size) and at most 0.14 eV, in 171 cases. The Bader charges' grid wasn't tested.", "Our DFT code, a second code with its own datasets, differed on the energies between states and tops by a mean 0.02 eV (1% of their mean size) and at most 0.14 eV, in 122 cases, and in r²SCAN+rVV10 by a mean 0.02 eV (1% of their mean size) and at most 0.15 eV, in 122 cases. It didn't repeat the formation energies.", "On lattice sites, a larger slab moved those differences in rev-vdW-DF2 by a mean 0.11 eV (13% of their mean size) and at most 0.53 eV, in 18 cases, and the formation energies by a mean 0.09 eV (5% of their mean size) and at most 0.59 eV, in 20 cases.", "Between the atoms, a larger slab moved those differences in rev-vdW-DF2 by a mean 0.08 eV (4% of their mean size) and at most 0.37 eV, in 9 cases, and the formation energies by a mean 0.05 eV (4% of their mean size) and at most 0.20 eV, in 9 cases.", "With three times the starts, on the same potential, 1 of 119 states and 1 of 15 tops were new or over 0.05 eV lower."], "sites": [{"site_under_the_outermost_atoms_Å": 0.1, "the_guest_lies": "in the site", "formation_energy_eV": {"rev-vdW-DF2": -0.25, "RPBE": -0.15, "BEEF-vdW": -0.13, "r²SCAN+rVV10": -0.18, "range": "0.12 eV, 68% of their mean size", "signs": "agree"}, "energy_over_that_at_4.6_Å_eV": {"rev-vdW-DF2": -1.17, "RPBE": -1.21, "BEEF-vdW": -1.21, "r²SCAN+rVV10": -1.34, "range": "0.17 eV, 14% of their mean size", "signs": "agree"}, "in_rev-vdW-DF2": {"move_off_the_site_Å": 0.36, "height_over_the_clean_face's_outermost_atoms_Å": 0.26, "nearest_neighbours_Å": {"Si": [2.71, 2.71, 2.71, 2.71, 2.71, 2.71, 2.81, 2.81]}, "bader_charge_e": 1.17, "largest_move_of_a_film_atom_Å": 0.1, "it_and_its_neighbours_Å": "Hf 0.00 0.00 0.26; Si 1.34 -2.32 -0.10; Si -1.34 2.32 -0.10; Si 1.40 2.31 0.02; Si -2.70 -0.06 0.02; Si 2.70 0.06 0.02; Si -1.40 -2.31 0.02; Si -0.64 1.11 -2.23; Si 0.64 -1.11 -2.23"}}, {"site_under_the_outermost_atoms_Å": 2.3, "the_guest_lies": "in the site", "formation_energy_eV": {"rev-vdW-DF2": 0.76, "RPBE": 0.92, "BEEF-vdW": 0.94, "r²SCAN+rVV10": 1.02, "range": "0.26 eV, 29% of their mean size", "signs": "agree"}, "energy_over_that_at_4.6_Å_eV": {"rev-vdW-DF2": -0.16, "RPBE": -0.14, "BEEF-vdW": -0.13, "r²SCAN+rVV10": -0.14, "range": "0.03 eV, 21% of their mean size", "signs": "agree"}, "in_rev-vdW-DF2": {"move_off_the_site_Å": 0.15, "height_over_the_clean_face's_outermost_atoms_Å": -2.16, "nearest_neighbours_Å": {"Si": [2.67, 2.67, 2.67, 2.67, 2.67, 2.67, 2.74, 2.74, 2.74, 2.74], "Mo": [3.07, 3.07]}, "bader_charge_e": 1.18, "largest_move_of_a_film_atom_Å": 0.25, "it_and_its_neighbours_Å": "Hf 0.00 0.00 -2.16; Si -1.33 2.31 -2.25; Si 1.33 -2.31 -2.25; Si 1.36 2.30 -2.24; Si -2.67 -0.02 -2.24; Si 2.67 0.02 -2.24; Si -1.36 -2.30 -2.24; Si -0.65 1.14 -4.56; Si 0.65 -1.14 -4.56; Si 0.66 -1.14 0.24; Si -0.66 1.14 0.24; Mo 1.96 1.13 -0.09; Mo -1.96 -1.13 -0.09"}}, {"site_under_the_outermost_atoms_Å": 4.6, "the_guest_lies": "in the site", "formation_energy_eV": {"rev-vdW-DF2": 0.91, "RPBE": 1.06, "BEEF-vdW": 1.07, "r²SCAN+rVV10": 1.16, "range": "0.25 eV, 24% of their mean size", "signs": "agree"}, "in_rev-vdW-DF2": {"move_off_the_site_Å": 0.05, "height_over_the_clean_face's_outermost_atoms_Å": -4.51, "nearest_neighbours_Å": {"Si": [2.66, 2.66, 2.66, 2.66, 2.66, 2.67, 2.69, 2.69, 2.7, 2.7], "Mo": [3.21, 3.21, 3.24, 3.24]}, "bader_charge_e": 1.13, "largest_move_of_a_film_atom_Å": 0.11, "it_and_its_neighbours_Å": "Hf 0.00 0.00 -4.51; Si 1.33 -2.30 -4.52; Si -1.33 2.30 -4.52; Si -1.35 -2.30 -4.52; Si 2.66 0.01 -4.52; Si -2.66 -0.01 -4.52; Si 1.35 2.30 -4.52; Si 0.66 -1.14 -6.86; Si -0.66 1.14 -6.86; Si -0.65 1.13 -2.14; Si 0.65 -1.13 -2.14; Mo 1.97 1.14 -2.25; Mo -1.97 -1.14 -2.25; Mo 1.97 1.14 -6.82; Mo -1.97 -1.14 -6.82"}}], "run_times": ["rev-vdW-DF2 single points on a crystal at several volumes in VASP, 3 runs (1 to 3 atoms): 280 to 444 s each on 16 vCPUs (AMD EPYC, Intel Xeon).", "RPBE single points on a crystal at several volumes in VASP, 3 runs (1 to 3 atoms): 25 to 72 s each on 16 vCPUs (AMD EPYC).", "BEEF-vdW single points on a crystal at several volumes in VASP, 3 runs (1 to 3 atoms): 420 to 454 s each on 16 vCPUs (AMD EPYC).", "r²SCAN+rVV10 single points on a crystal at several volumes in VASP, 3 runs (1 to 3 atoms): 94 to 568 s each on 16 vCPUs (AMD EPYC, Intel Xeon).", "a search with the learned potential PET-MAD, 4 runs (54 atoms): 40 to 64 s each on 16 vCPUs (AMD EPYC).", "rev-vdW-DF2 relaxation of a slab in VASP, with the learned potential PET-MAD choosing the steps, 5 runs (54 atoms): 339 to 521 s each on 16 vCPUs (AMD EPYC, Intel Xeon).", "rev-vdW-DF2 single point on a slab in VASP, with Bader's charges by critic2, 4 runs (54 atoms): 416 to 621 s each on 16 vCPUs (AMD EPYC, Intel Xeon).", "RPBE, BEEF-vdW and r²SCAN+rVV10 single points on a slab in VASP, 4 runs (54 atoms): 1,542 to 2,290 s each on 16 vCPUs (AMD EPYC, Intel Xeon).", "rev-vdW-DF2 test for spin in VASP, 4 runs (54 atoms): 1,362 to 5,473 s each on 16 vCPUs (AMD EPYC, Intel Xeon)."]}